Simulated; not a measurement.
{"formula": "Sc7In", "space_group": "Fm-3m", "property": "magnetic ground state among collinear orders", "method": {"name": "r²SCAN", "program": "dft", "known_error": "On metals with no moment on V to Ni or in an f shell in our tests, it told rightly whether a magnet has a net moment or is an antiferromagnet in 4 of 7, gave moments to 7 of 18 that have no magnetic order, and made weak magnets' moments several times too large. Its competing phases and elements may have used any of our builds. Put on one zero, their energies agreed within 0.13 meV per atom in nine of ten, but about one magnetic run in fifty ended in another state."}, "values": {"magnetic_order": "none", "kind_of_order_is_decided_in_this_method": true, "net_moment_μB_per_formula_unit": 0.0}, "structure": {"cell": {"a": 9.185}, "sites": [["Sc", "4a", 0, 0, 0], ["Sc", "24d", 0, 0.25, 0.25], ["In", "4b", 0.5, 0.5, 0.5]], "relaxed_in": "r²SCAN", "starting_structure": "a calculated one from the Alexandria database"}, "ground_state": {"method": "r²SCAN", "program": "dft", "energy_above_hull_meV_per_atom": 99}, "notes_on_the_results": {"notes": ["No lower state came from starting with parallel or opposed spins."]}}